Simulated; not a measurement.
{"what": "Modifying a surface, as before an etch: added HBr, on bare monoclinic ZrO₂(-111)", "coverage": "14 HBr molecules in the cell, which is 10.5 per nm², or 14/3 for each (1×1) cell of the unreconstructed face", "series": "The coverage changes, through 1, 2, 4, 7, 9 and 14 in the cell.", "method": "Plane-wave PAW DFT in our DFT code, with a smooth cutoff centred on 570 eV, a Γ-centred 2×2 mesh, a dipole correction, and Gaussian smearing of 0.02 eV, extrapolated to zero. Slabs and gases were relaxed in r²SCAN+rVV10. RPBE, rev-vdW-DF2 and HSE06 are single points on the r²SCAN+rVV10 structures and lattice, and of those only rev-vdW-DF2 has dispersion. The cell keeps the untreated lattice, so a modified layer can be strained. Energies have no zero-point, thermal or spin–orbit terms, and none is a barrier. Each slab's energy had a search for lower electronic states, spin-polarised ones included (a lighter one in HSE06). Each gas is the lowest of a few shapes, in each functional's own lowest spin, which needn't be the measured ground state.", "starting_surface": "Zr₃₆O₇₂, over 133.1 Å². The slab was cut from the bulk crystal, with 3 trilayers, of which the lowest is held. Its back is bare and relaxed.", "search": "Basin hopping with short anneals, on the learned potentials PET-MAD-XS and PET-MAD-S (1.6), which have no spin, tried 8,809 structures, with the added atoms on the surface, in its bonds and beneath it. From the lowest, 400 more were tried on another learned potential. In at least one round the lowest there didn't count, as part of its layer had come off or stood too high. The lowest structures on like materials, with other added elements and at a lower coverage (with whole molecules added) were also tried here, first on a learned potential. The structure shown was missed by this coverage's own search, and made by adding whole molecules to a lower coverage's lowest. The surface's own atoms could move, but none was added or lost. A structure didn't count if a molecule had come off (but for a hydride that hydrogen bonds hold), if two like added atoms had bonded, if one lay among the held atoms, or if it stood over 6 Å above the starting top. DFT calculated 24 of them and relaxed 17, with PET-MAD-S choosing the optimiser's steps. The lowest in this cell needn't be the real surface's form, nor one that it can reach.", "known_errors": "This surface's values haven't been checked against measurements. On elemental metals, r²SCAN+rVV10 overbound 14 measured adatoms by a mean 12% of their bonds (0.41 eV), and RPBE erred by 5%. Against nine measured enthalpies of reactions among main-group gases, the bare electronic energies were off by a mean 2% (0.16 eV) in r²SCAN+rVV10, 8% in RPBE, 5% in rev-vdW-DF2 and 2% in HSE06. Against four of tungsten's fluorides, which also lack spin–orbit coupling, r²SCAN+rVV10 overbound by a mean 7% (0.9 eV). Removal energies haven't been checked against measurements, and aren't etch rates. They can jump by several eV between coverages, with how well the hole heals. Of about 1,600 whose remaining atoms another calculation also reached, a fifth were over 10% lower with the rest in its lowest known form. RPBE's removal energies can be far below the others'. In one test each on Si, TiN and HfO₂, relaxing the slabs in RPBE at its own volume raised them by 1, 5 and 19% (up to 0.65 eV), which closed under a fifth of that difference. A second search, twice as hard and from another seed, ended over 0.05 eV a cell above or below the first in 3 of 78 plain overlayers, and in 33 of 76 rebuilt layers. Those 33 differed by a median 3% of the mean reaction energy (0.04 eV), and four by over 10%. On the same structures and one k-point, VASP differed from our DFT code by a mean 0.7% in both 173 reaction energies (0.01 eV) and 100 removal energies (0.03 eV). Lower structures can still have been missed. A rebuilt layer's shift of levels depends on the structure that its search ended in, which all the methods share. In 76 such layers a second search moved it by a mean 22% (0.24 eV) in r²SCAN+rVV10, and by up to 2 eV, with a change of sign. It moved 78 plain overlayers' shifts by a mean 4%, and seven of those by 0.05 to 0.5 eV.", "lowest_structure_in_r²SCAN+rVV10": "Back bonds broken in the cell: 6. Added atoms that lie beneath a neighbour, other than H on N, O or a halogen: 0. Still whole: 5 of the 14 HBr. New bonds among the surface's own atoms: 3 Zr–O. Formed, and still on the surface: 3 H₂O (3 bonded to an atom of the surface).", "reaction_energies_eV (negative is downhill)": [{"reaction": "HBr(g) → HBr(surface, split or whole)", "mean_from_the_starting_surface": {"r²SCAN+rVV10": -1.05, "RPBE": -0.32, "rev-vdW-DF2": -0.89, "HSE06": -0.75}, "methods_on_its_sign": "they agree", "mean_from_9_to_14_in_the_cell": {"RPBE": 0.06, "rev-vdW-DF2": -0.24, "HSE06": -0.06}}], "taking_off_an_atom": {"about": "The energy to take one atom of the surface into the gas, alone or with ligands from within 5 Å. PET-MAD-S ranked up to 12 unlike atoms that have enough within that reach, mostly with only their own and the nearest others, and DFT relaxed what the easiest of those left behind. That had no further search, so each value is an upper bound on its reaction's energy in this cell. A lone atom was taken from a modified site. Bonds and moves are net changes, since a like atom can drop into the hole. Only these products were tried.", "from_this_surface": [{"leaves_as": "ZrBr₄(g)", "its_unpaired_electrons_in_r²SCAN+rVV10": 0, "energy_eV": {"RPBE": -0.39, "rev-vdW-DF2": 2.32, "HSE06": 1.31}, "methods_on_the_sign": "they disagree, though the two with dispersion agree", "bonds_cut": {"Zr–Br": 3, "Zr–O": 5, "Br–H": 2}, "net_bonds_gained_by_the_rest": {"Zr–Br": 1, "O–H": 1, "Br–H": 1}, "its_ligands": "It had 2 of its 4 ligands, but by the net change it left 1 of those behind, and took 3 from other atoms.", "atoms_tried": 12, "largest_move_of_the_rest_Å": 5.34, "with_the_rest_in_its_lowest_known_form": {"about": "Another calculation reached a lower structure of the remaining atoms, by taking ZrBr₄ off the surface with added HBr (14 in the cell), in another structure of that surface. Getting there from this one may take several hops, which weren't calculated.", "energy_eV": {"r²SCAN+rVV10": 2.28, "RPBE": -1.5, "rev-vdW-DF2": 1.95, "HSE06": 0.48}}}, {"leaves_as": "H₂O(g)", "its_unpaired_electrons_in_r²SCAN+rVV10": 0, "energy_eV": {"RPBE": 0.47, "rev-vdW-DF2": 1.03, "HSE06": 0.86}, "methods_on_the_sign": "they agree", "bonds_cut": {"Zr–O": 1}, "net_bonds_gained_by_the_rest": {"Zr–Br": 1}, "its_ligands": "It had 2 of its 2 ligands already.", "atoms_tried": 12, "largest_move_of_the_rest_Å": 1.63}]}, "the_modified_layer": {"about": "All in r²SCAN+rVV10, as means over each group. For the surface's own atoms, two numbers are the values before and after the modification. Bonds are judged by distance. A back bond joins two of the starting surface's atoms, other than H and terminal groups, and counts as broken once it's 25% longer or another atom has gone into it. ICOHP (more negative for a stronger covalent bond, and not a bond energy) and the bond order ICOBI come from our DFT code's own, still provisional projection, and compare only between bonds of the same elements. Bader's charges are left out where their basins are in doubt. Löwdin's depend on the projection, and show only trends.", "added_atoms": [{"atoms": "6 Br, bonded to 1 Zr", "height_over_those_Å": 2.68, "Bader_charge_e": -0.63, "Löwdin_charge_e": -0.37, "Br–Zr": {"length_Å": 2.757, "range_Å": [2.73, 2.79], "ICOHP_eV": -2.97, "ICOBI": 0.56}}, {"atoms": "5 Br, bonded to 1 H", "height_over_those_Å": 0.47, "Bader_charge_e": -0.17, "Löwdin_charge_e": -0.14, "Br–H": {"length_Å": 1.433, "ICOHP_eV": -6.82, "ICOBI": 0.91}}, {"atoms": "3 Br, bonded to 2 Zr", "height_over_those_Å": 1.96, "Bader_charge_e": -0.6, "Löwdin_charge_e": -0.19, "Br–Zr": {"length_Å": 2.708, "range_Å": [2.64, 2.78], "ICOHP_eV": -3.1, "ICOBI": 0.54}}, {"atoms": "9 H, bonded to 1 O", "height_over_those_Å": 0.64, "Bader_charge_e": 0.62, "Löwdin_charge_e": 0.37, "H–O": {"length_Å": 0.992, "ICOHP_eV": -8.59, "ICOBI": 0.68}}, {"atoms": "5 H, bonded to 1 Br", "height_over_those_Å": -0.47, "Bader_charge_e": 0.16, "Löwdin_charge_e": 0.19, "H–Br": {"length_Å": 1.433, "ICOHP_eV": -6.82, "ICOBI": 0.91}}], "lowest_and_highest_added_atom_over_the_starting_top_Å": [0.42, 4.45], "mean_distance_to_the_nearest_like_added_atom_Å": {"Br": 3.56, "H": 2.21}, "the_surface's_atoms": [{"atoms": "3 O, bonded to 1 H of the added atoms", "rise_Å": 0.0, "Bader_charge_e": [-1.36, -1.35], "change_of_Löwdin_charge_e": 0.1, "back_bonds_an_atom": {"before": 3.0, "kept": 3.0}, "kept_back_bonds": {"to": "Zr", "length_Å": [2.212, 2.248], "ICOHP_eV": [-3.96, -3.05], "ICOBI": [0.568, 0.367]}}, {"atoms": "3 O, bonded to 2 H of the added atoms", "rise_Å": 0.83, "Bader_charge_e": [-1.21, -1.27], "change_of_Löwdin_charge_e": 0.02, "back_bonds_an_atom": {"before": 2.0, "kept": 0.0, "broken": 2.0, "new": {"Zr": 1.0}}}, {"atoms": "6 Zr, bonded to 1 Br of the added atoms", "rise_Å": -0.1, "Bader_charge_e": [2.65, 2.62], "change_of_Löwdin_charge_e": -0.11, "back_bonds_an_atom": {"before": 6.5, "kept": 6.0, "broken": 0.5}, "kept_back_bonds": {"to": "O", "length_Å": [2.183, 2.146], "ICOHP_eV": [-3.89, -4.1], "ICOBI": [0.522, 0.522]}}, {"atoms": "3 Zr, bonded to 2 Br of the added atoms", "rise_Å": 0.08, "Bader_charge_e": [2.65, 2.59], "change_of_Löwdin_charge_e": -0.16, "back_bonds_an_atom": {"before": 6.0, "kept": 5.0, "broken": 1.0}, "kept_back_bonds": {"to": "O", "length_Å": [2.188, 2.127], "ICOHP_eV": [-3.92, -4.27], "ICOBI": [0.531, 0.549]}}], "broken_back_bonds_in_the_cell": 6, "held_by_hydrogen_bonds_alone": {"HBr": 5}}, "levels_eV": {"about": "The edges are the highest filled and lowest empty levels on the mesh, from the vacuum over the top face. The whole slab's are often states of its untreated back, so the upper half's take only levels with a third or more of their weight above about the starting slab's middle, and can jump by 1 eV or more as a level crosses that share. They are a thin slab's, which may be surface states, and aren't the bulk's ionisation energy or electron affinity.", "edges": {"r²SCAN+rVV10": {"before": {"whole_slab": [-6.85, -2.73], "upper_half": [-6.86, -2.73]}, "after": {"whole_slab": [-7.6, -4.97], "upper_half": [-7.6, -4.97]}}, "HSE06": {"before": {"whole_slab": [-7.54, -2.34], "upper_half": [-7.55, -2.34]}, "after": {"whole_slab": [-8.1, -4.64], "upper_half": [-8.1, -4.64]}}}, "rise_of_the_vacuum_level_over_the_held_atoms'_potential": {"RPBE": 1.99, "rev-vdW-DF2": 1.81, "HSE06": 2.09}}, "other_structures": {"others_that_r²SCAN+rVV10_relaxed_to_within_0.01_to_0.2_eV_a_cell": 2, "some_with_other_sites_or_bonds (which needn't be the next lowest)": [{"r²SCAN+rVV10_energy_above_this_one_eV_a_cell": 0.05, "added_atoms": "8 H bonded to 1 O; 6 Br bonded to 1 H; 6 H bonded to 1 Br; 4 Br bonded to 1 Zr; 4 Br bonded to 2 Zr. Broken bonds of the surface's own: 6. New ones: 3."}, {"r²SCAN+rVV10_energy_above_this_one_eV_a_cell": 0.7, "added_atoms": "11 H bonded to 1 O; 5 Br bonded to 1 Zr; 4 Br bonded to 2 Zr; 2 Br bonded to 1 H; 2 Br bonded to 1 H and 1 Zr; 2 H bonded to 1 Br; 1 Br held by hydrogen bonds alone; 1 H bonded to 2 Br. Broken bonds of the surface's own: 6."}, {"r²SCAN+rVV10_energy_above_this_one_eV_a_cell": 0.86, "added_atoms": "14 H bonded to 1 O; 8 Br bonded to 1 Zr; 3 Br bonded to 2 Zr; 2 Br bonded to 1 Zr, with at least one of those over 0.6 Å above it; 1 Br bonded to 2 Zr, with at least one of those over 0.6 Å above it. Broken bonds of the surface's own: 17. New ones: 3."}]}, "structure": {"about": "Relaxed in r²SCAN+rVV10, in Cartesian Å, and without its 63 deepest atoms.", "cell": [[11.97, 0.0, 0.0], [-4.981, 11.115, 0.0], [0.0, 0.0, 28.0]], "added": ["Br -0.07 1.85 15.26", "Br 6.85 4.99 15.25", "H 6.50 3.61 15.19", "H 1.26 3.92 15.08", "Br 2.06 5.11 14.99", "Br 6.59 0.95 14.90", "Br 8.04 8.51 14.85", "H -0.93 2.43 14.26", "H 5.37 0.71 14.19", "H -2.93 7.73 14.18", "Br 9.79 3.78 12.63", "Br 3.45 0.07 12.61", "Br 4.12 7.46 12.57", "Br -0.91 7.11 12.42", "Br 5.37 10.81 12.40", "Br 4.71 3.40 12.39", "H -3.17 9.97 12.20", "H 2.50 6.20 12.19", "H 8.14 2.59 12.19", "H 0.94 5.96 12.06", "H 7.24 9.73 12.04", "H 6.57 2.39 12.02", "Br 7.06 6.34 11.54", "Br 1.42 10.06 11.54", "Br 0.74 2.63 11.54", "H -1.48 8.91 11.25", "H 9.81 1.48 11.24", "H 4.17 5.21 11.23"], "others": ["O -3.85 9.51 11.64", "O 7.45 2.13 11.64", "O 1.80 5.75 11.63", "O -1.60 9.08 10.28", "O 9.70 1.68 10.28", "O 4.06 5.38 10.26", "O -2.35 5.43 10.10", "O 3.29 1.72 10.08", "O 3.97 9.15 10.07", "Zr 5.02 7.39 9.99", "Zr -0.63 11.10 9.98", "Zr -1.30 3.68 9.98", "O 6.37 8.89 9.69", "O 0.05 5.18 9.69", "O 5.70 1.47 9.69", "Zr -1.12 6.98 9.67", "Zr 4.53 3.27 9.66", "Zr 5.20 10.69 9.66", "O 0.88 7.57 9.49", "Zr -3.67 9.44 9.48", "Zr 1.98 5.74 9.47", "Zr 7.63 2.04 9.47", "O 0.22 0.16 9.47", "O 6.53 3.87 9.47", "Zr 7.79 5.43 9.18", "Zr 2.14 9.13 9.17", "Zr 1.48 1.72 9.17", "O -3.14 7.52 8.87", "O 2.50 3.81 8.86", "O 8.16 0.11 8.86", "O 8.92 3.54 8.68", "O 3.27 7.25 8.67", "O -2.38 10.95 8.67", "O 0.42 10.13 8.43", "O 6.08 6.43 8.43", "O -0.25 2.72 8.43", "O -1.09 6.68 7.62", "O 5.23 10.39 7.61", "O 4.55 2.97 7.61", "O -4.00 9.39 7.26", "O 1.65 5.69 7.26", "O 7.30 1.98 7.26", "O 8.13 5.58 7.08", "O 2.48 9.29 7.08", "O 1.81 1.87 7.08"]}, "beyond_DFT": {"method": "The RPA is exact exchange and the random-phase approximation's correlation on PBEsol's orbitals, in our DFT code, as single points without spin on the r²SCAN+rVV10 structures, and rSE adds renormalised single excitations. The slabs have one shifted k-point, or 2×2 where that needed a large correction, and 10 Å or more of vacuum, and the response a cutoff of 200 eV, with our DFT code's own corrections for the mesh and that cutoff. A 2×2 mesh moved three such energies by at most 2%, and six with large corrections by 1 to 22% (about 0.02 eV at most). 400 eV moved three on Si(100) by about 1%. These values haven't been checked against measurements.", "k_mesh": "1×1", "reaction": "HBr(g) → HBr(surface, split or whole)", "mean_from_the_starting_surface_eV": {"RPA": -0.89, "RPA+rSE": -0.95}, "doubts": ["rSE may overbind on a metal with an empty d shell: against 13 measured adsorptions on TiO₂ it did so by a mean 29% (0.23 eV), where the plain RPA erred by 8%."]}, "run_times": ["r²SCAN+rVV10 relaxation of the starting surface in our DFT code, with other functionals' single points (108 atoms): 527 s on 16 vCPUs (AMD EPYC).", "r²SCAN+rVV10 relaxations of a gas in our DFT code, with other functionals' single points, 3 runs (2 to 5 atoms): 222 to 800 s each on 8 vCPUs (AMD EPYC, Intel Xeon).", "relaxations with the treatment undone, on the learned potential PET-MAD-S (1.6): 24 s on 16 vCPUs (Intel Xeon 6975P-C).", "HSE06 single points in our DFT code, from r²SCAN+rVV10's states (108 atoms): 49 s on one H200.", "basin hopping on the learned potentials PET-MAD-XS and PET-MAD-S (1.6), 2 runs (136 atoms): 3,961 to 4,814 s each on 16 vCPUs (AMD EPYC, Intel Xeon).", "random changes to structures, with no calculation, 2 runs: 7 to 8 s each on 4 vCPUs (Intel Xeon).", "relaxations with a learned potential, and not DFT, 5 runs (136 atoms): 2 to 48 s each on one shared H100.", "r²SCAN+rVV10 relaxations of a coverage's candidates in our DFT code, with other functionals' single points, 3 runs (136 atoms): 677 to 9,789 s each on 16 vCPUs (AMD EPYC, Intel Xeon, Intel Xeon 6975P-C).", "r²SCAN+rVV10 relaxations of the surfaces that products leave behind, in our DFT code, with other functionals' single points (131 atoms): 4,775 s on 16 vCPUs (Intel Xeon Platinum 8488C).", "HSE06 single points in our DFT code, from r²SCAN+rVV10's states (136 atoms): 130 s on one H100.", "the RPA on PBEsol's orbitals, in our DFT code, 2 runs (108 to 136 atoms): 73 to 74 s each on one H100.", "the RPA on PBEsol's orbitals, in our DFT code (2 atoms): 13 s on one H200."]}